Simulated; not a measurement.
{"formula": "Ti5SnSb2", "space_group": "I4/mcm", "property": "orbital make-up of the electronic states", "method": {"name": "r²SCAN, with Löwdin's projections of the states", "program": "our DFT code", "known_error": "In our tests on 61 crystals, our DFT code and VASP agreed within 0.05 eV on a centre and 1 point on a share nine times in ten, but another choice of orbitals often changes a share by 10 to 60% of itself, and typically moves a centre by 0.1 eV, or by 0.3 for an early metal's d and 0.7 for a metal's p."}, "notes": ["Our DFT code projects the states on free atoms' orbitals, made orthogonal by Löwdin's method, and our own script averages over energy, so counts and shares are approximate.", "A shell's centre is the mean energy of the middle 80% of its filled states, over all its element's atoms, and its marks are the means around their 10% and 90% points. Its count includes its share of the bonds, so a formally empty shell has one too.", "Energies are from the Fermi level, and states are counted down to −17 eV. A shell may have gaps between its marks, so its centre is a mean and needn't be a level. Weight in a distant band can pull a mark far out, and the centre too.", "Densities of states are of both spins, and are converged to about 5%, except beside narrow peaks and in dips. Those at the Fermi level are averaged over about 0.1 eV, so beside a steep edge they take in its tail.", "The rest of the states lies in shells that aren't named, such as most elements' outer s, or in no orbital, as between the atoms. Most metals' empty p shells aren't projected on, so their neighbours' counts and shares take in part of that weight.", "These states are calculated without spin–orbit coupling, which would split Sb 5p and Sn 5p."], "caution": "The crystal's structure or ground state is in some doubt; see the notes after the results.", "structure": {"cell": {"a": 10.507, "c": 5.411}, "sites": [["Ti", "4b", 0, 0.5, 0.25], ["Ti", "16k", 0.0777, 0.2289, 0], ["Sn", "4a", 0, 0, 0.25], ["Sb", "8h", 0.1635, 0.6635, 0]], "relaxed_in": "r²SCAN", "starting_structure": "a calculated one, made by putting other elements into a structure from the Materials Project or the Crystallography Open Database and relaxing it with the learned potential PET-OMat"}, "values": {"filled_shells": {"Ti 3d": {"electrons_per_atom": 3.0, "centre_eV": -1.48, "lower_mark_eV": -4.4, "upper_mark_eV": -0.3}, "Sn 5s": {"electrons_per_atom": 1.3, "centre_eV": -8.48, "lower_mark_eV": -10.7, "upper_mark_eV": -3.9}, "Sn 5p": {"electrons_per_atom": 3.2, "centre_eV": -3.58, "lower_mark_eV": null, "upper_mark_eV": -1.7}, "Sb 5s": {"electrons_per_atom": 1.5, "centre_eV": -10.47, "lower_mark_eV": -11.3, "upper_mark_eV": -8.3}, "Sb 5p": {"electrons_per_atom": 3.8, "centre_eV": -3.87, "lower_mark_eV": -5.5, "upper_mark_eV": -2.4}}, "states_at_the_fermi_level_per_eV_per_atom": 0.88, "mean_states_per_eV_per_atom_in_ranges_from_the_fermi_level": {"−1.5 to 0 eV": 0.92, "−0.3 to 0 eV": 0.77, "0 to 0.3 eV": 1.07, "0 to 1.5 eV": 1.02}, "shares_at_the_fermi_level_percent": {"Ti 3d": 91, "Sb 5p": 2, "Sn 5p": 1, "the rest": 6}, "states_at_the_fermi_level_per_eV_per_atom_of_its_element": {"Ti 3d": 1.28, "Sn 5s": 0.004, "Sn 5p": 0.076, "Sb 5s": 0.009, "Sb 5p": 0.066}}, "ground_state": {"method": "r²SCAN", "program": "our DFT code", "energy_above_hull_meV_per_atom": 0, "magnetic_order": "ferromagnetic", "kind_of_order_is_decided_in_this_method": false}, "notes_on_the_results": {"notes": ["Part of Sn 5p lies far down, among the s bands, which pull its lower mark down to −7.6 eV, so that isn't given as a value.", "Within 1.5 eV of the Fermi level the density of states, per eV and atom and averaged over about 0.1 eV, is highest (1.59) at −0.85 eV. It stays above half of that from −1.23 to −0.43 eV. Within 1.5 eV of the Fermi level it is lowest (0.25) at the lower end of that range.", "The remaining notes are on the crystal's structure and ground state.", "The magnetic order is undecided, since the lowest states are too close to rank with confidence. DFT often gives a metal weak moments that the real one lacks, so this one's may not be real."]}, "run_times": {"this_property": ["Our DFT code, r²SCAN single point with density of states (16 atoms, 8×8×8 k-mesh, 14×14×14 k-mesh for the density of states, spin-polarised): 3.0 min on 16 vCPUs (AMD EPYC)."]}}